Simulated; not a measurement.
{"formula": "VCo3", "space_group": "P6_3/mmc", "property": "relaxed structure and ground state", "method": {"name": "BEEF-vdW", "program": "VASP 6.6.1", "in_general": "The crystal is relaxed with density functional theory in VASP, a plane-wave PAW code, using BEEF-vdW, a nonlocal van der Waals functional that was trained on molecules, solids and surfaces, with spin. DFT starts from a learned potential's guess (PET-MAD or PET-OMat) where that lies near the starting structure, and from the starting structure too where the guess goes far. A few collinear magnetic orders are tried wherever a moment survives, and the relaxation keeps the starting symmetry unless such an order lowers it. All this is at 0 K, for perfectly ordered crystals, without zero-point energy, spin–orbit coupling or a Hubbard U. VASP gives the energies, forces and stresses, and our own optimiser moves the atoms and the cell, with the stress corrected for the finite cutoff."}, "values": {"volume_Å3_per_atom": 11.19, "density_g_per_cm3": 8.45, "formation_energy_eV_per_atom": -0.124, "band_gap_eV": 0.0, "magnetic_order": "ferrimagnetic", "net_spin_moment_μB_per_formula_unit": 1.83, "largest_atomic_spin_moment_μB": 1.02}, "structure": {"cell": {"a": 5.031, "c": 12.257}, "sites": [["V", "2b", 0, 0, 0.25], ["V", "4f", "1/3", "2/3", 0.0887], ["Co", "6h", 0.5029, 0.0058, 0.25], ["Co", "12k", 0.1667, 0.3334, 0.583]], "relaxed_in": "BEEF-vdW", "starting_structure": "a calculated one from the Materials Project", "before_relaxation": {"space_group": "P6_3/mmc", "cell": {"a": 4.924, "c": 12.012}, "sites": [["V", "2b", 0, 0, 0.25], ["V", "4f", "1/3", "2/3", 0.089], ["Co", "6h", 0.5047, 0.0094, 0.25], ["Co", "12k", 0.1662, 0.3324, 0.5825]]}}, "notes_on_the_results": {"notes": ["Relaxed VCo₃: space group P6_3/mmc, 24 atoms in the primitive cell, 11.19 Å³ per atom, 8.45 g/cm³", "Neighbours: V1 has 12 Co (6 at 2.51 and 6 at 2.52 Å) [anticuboctahedron]. V2 has 12 Co (3 at 2.47, 6 at 2.52 and 3 at 2.56 Å) [cuboctahedron]. Co1 has 4 V (2 at 2.47 and 2 at 2.52 Å) and 8 Co (2 at 2.47, 4 at 2.50 and 2 at 2.56 Å) [anticuboctahedron]. Co2 has 8 Co (4 at 2.50 and 4 at 2.52 Å) and 4 V (1 at 2.51, 2 at 2.52 and 1 at 2.56 Å) [cuboctahedron]. The shortest V–V distance is 3.51 Å.", "Formation energy: −0.124 eV per atom, from bcc V (space group Im-3m) and ferromagnetic hcp Co (space group P6_3/mmc).", "Magnetism: undecided, since a search that included doubled cells couldn't be completed, and an order in one may lie lower. The results here are for the lowest order that was found without doubling the cell, which is ferrimagnetic, with a net moment of 1.83 μB per formula unit (μ₀M = 0.477 T). Spins are opposed in all of the Co1–V2 pairs at 2.47 Å and in none of the Co1–Co1 pairs at 2.47 Å. The moments within atomic spheres, whose radii are about 0.4 of each atom's shortest bond and so grow with it, are V1 −0.84, V2 −0.76, Co1 0.88, Co2 1.02 μB.", "This is the lowest state found from 35 collinear starts (two more did not converge). On the structure relaxed from parallel spins, rougher runs with fewer k-points give the states these energies in meV per V or Co atom, by the share of pairs that are opposed: this order (all of Co1–V2 at 2.47 Å, none of Co2–Co2 at 2.50 Å, none of Co1–Co2 at 2.50 Å, all of Co2–V1 at 2.51 Å, all of Co2–V2 at 2.52 Å, all at 2.56 Å and none of Co2–Co2 at 4.09 Å), 0; all of Co1–V2 at 2.47 Å, all of Co2–Co2 at 2.50 Å, none of Co1–Co2 at 2.50 Å, all of Co2–V1 at 2.51 Å, all of Co2–V2 at 2.52 Å, none at 2.56 Å and none of Co2–Co2 at 4.09 Å (0.2 μB on V and 0.4 μB on Co), +10.9; all of Co1–V2 at 2.47 Å, none of Co1–Co2 at 2.50 Å, all of Co2–V1 at 2.51 Å and all of Co2–V2 at 2.52 Å (0.3 μB on only 2/3 of the V and 0.5 μB on only 2/3 of the Co), +11.5; this order (all of Co1–V2 at 2.47 Å, none of Co2–Co2 at 2.50 Å, none of Co1–Co2 at 2.50 Å, all of Co2–V1 at 2.51 Å, all of Co2–V2 at 2.52 Å, all at 2.56 Å and none of Co2–Co2 at 4.09 Å) with other moments on V and Co, +13.3. Some spins of a parallel start turned over by themselves, so there is no relaxed parallel state to compare with. The list leaves out further states, from +12.1 up.", "Band gap (BEEF-vdW): none, so it is a metal. The density of states at the Fermi level, averaged over about 0.1 eV, is 0.86 per eV per atom. Its spin polarisation is 90%, in favour of the minority spin."]}, "run_times": {"this_calculation": ["VASP, BEEF-vdW single point, 39 runs (24 atoms): from 4.1 min (147 k-points, light settings) to 3.2 h (147 k-points, spin-polarised, light settings) on 32 vCPUs, summing to 21 h.", "The learned potential PET-OMat, finite-difference Hessian to precondition DFT's relaxation, 5 runs (24 atoms): 9 to 13 s each on 4 vCPUs (Intel Xeon), summing to 53 s.", "VASP, BEEF-vdW relaxation, 5 runs (24 atoms, 108 k-points): from 27 min (4 steps) to 2.7 h (spin-polarised, 6 steps) on 32 vCPUs, summing to 7.4 h.", "VASP, BEEF-vdW single point, unfinished (48 atoms, 98 k-points, spin-polarised, light settings): 10 h on 32 vCPUs (AMD EPYC).", "VASP, BEEF-vdW single point, with its SCF unconverged, 4 runs (24 atoms, 147 k-points, spin-polarised, light settings): 56 min to 2.0 h each on 32 vCPUs, summing to 5.3 h.", "VASP, check of an input that wasn't run, unfinished, 3 runs: 1 to 2 s each on 32 vCPUs, summing to 5 s.", "VASP, BEEF-vdW single point with band energies (24 atoms, 256 k-points, bands at 72 k-points, spin-polarised): 41 min on 32 vCPUs (Intel Xeon).", "Together these used 1409 vCPU-hours."]}}